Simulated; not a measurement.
{"material": "amorphous Mo₇₀B₃₀", "nominal_atomic_percent": {"B": 30.0, "Mo": 70.0}, "how_its_cells_were_made": "The learned potential PET-MAD-S 1.6 cooled 6 melts of about 100 atoms (starting temperature 3900 to 4200 K) at 110 K/ps, with its pressure corrected to DFT's, to 45% of their starting temperature, and then to 300 K in a few ps. VASP, in r²SCAN at one k-point, without spin, then relaxed each glass's atoms and volume at 0 K. So fast a quench leaves more disorder than a real glass has, and the composition may really crystallise or unmix.", "cell": "Number 1 of 6. One cell's values scatter about the glass's.", "atoms_in_the_cell": {"B": 30, "Mo": 70}, "structure": {"method": "A learned potential's quench, relaxed in r²SCAN by VASP.", "cubic_cell_side_angstrom": 10.897, "positions_angstrom": {"B": [[7.18, 1.41, 2.11], [10.34, 7.32, 4.46], [3.13, 2.58, 3.06], [3.02, 10.66, 1.6], [8.87, 5.5, 1.98], [9.54, 10.57, 7.41], [1.45, 8.93, 9.9], [8.19, 9.48, 10.29], [4.17, 7.6, 1.91], [0.18, 1.05, 0.08], [6.67, 7.07, 7.72], [3.63, 4.91, 9.97], [0.57, 4.73, 8.79], [1.43, 7.82, 0.52], [0.85, 8.29, 8.31], [9.78, 4.17, 8.43], [8.74, 8.89, 4.77], [4.19, 0.45, 0.41], [0.75, 6.14, 0.38], [6.36, 3.04, 2.34], [2.43, 4.07, 2.53], [7.1, 2.56, 7.81], [5.79, 0.16, 4.48], [9.45, 2.98, 5.18], [3.9, 7.85, 6.35], [5.6, 8.27, 1.06], [5.67, 1.98, 8.66], [10.7, 6.37, 5.83], [6.87, 8.67, 2.23], [10.48, 2.7, 0.43]], "Mo": [[4.54, 6.35, 8.15], [10.29, 7.84, 10.3], [7.86, 10.35, 6.04], [0.82, 9.99, 1.06], [5.75, 4.18, 9.23], [10.35, 8.67, 6.42], [9.17, 9.38, 1.39], [1.48, 1.92, 6.23], [8.4, 8.54, 8.29], [4.29, 3.81, 1.12], [3.11, 8.99, 8.14], [9.33, 1.94, 7.3], [2.1, 0.35, 3.62], [6.46, 10.31, 0.71], [7.84, 5.83, 9.01], [10.26, 6.43, 8.03], [0.21, 4.35, 2.01], [10.67, 7.08, 2.1], [8.37, 7.4, 3.28], [4.85, 1.27, 2.46], [8.28, 3.01, 9.73], [10.27, 0.47, 5.2], [3.72, 2.47, 9.93], [4.74, 4.26, 3.63], [9.81, 5.01, 10.65], [5.85, 8.95, 7.11], [1.03, 2.92, 4.01], [8.84, 0.85, 0.32], [6.09, 8.41, 9.62], [8.61, 3.2, 1.88], [4.1, 1.91, 4.95], [5.44, 3.63, 6.59], [2.19, 0.25, 10.0], [8.2, 7.04, 6.0], [7.3, 4.63, 3.98], [6.92, 4.76, 0.84], [2.02, 6.64, 9.52], [1.43, 5.87, 4.15], [5.92, 6.6, 2.64], [5.68, 6.19, 5.77], [1.99, 1.89, 1.27], [7.8, 10.47, 3.24], [1.01, 10.65, 7.47], [10.6, 9.4, 3.59], [2.66, 4.16, 8.1], [6.3, 8.63, 4.59], [8.16, 4.32, 6.77], [7.3, 2.0, 4.4], [1.64, 4.1, 10.74], [7.55, 0.34, 8.82], [3.74, 7.12, 4.21], [3.12, 4.4, 5.68], [7.78, 7.28, 0.51], [0.42, 2.44, 9.12], [9.79, 5.1, 4.17], [6.17, 2.0, 0.13], [3.96, 10.17, 5.7], [2.62, 6.11, 1.54], [4.73, 9.58, 2.83], [4.9, 10.78, 9.22], [3.53, 8.91, 0.2], [4.93, 6.41, 0.0], [10.3, 10.34, 9.49], [1.87, 8.93, 5.39], [5.95, 0.95, 6.68], [10.39, 1.31, 2.48], [0.17, 4.22, 6.5], [2.21, 8.54, 2.67], [3.37, 1.38, 7.66], [1.9, 6.7, 6.79]]}}, "density": {"method": "The volume that VASP's r²SCAN gave after the learned potential's quench.", "known_error": "Against 31 measured amorphous metals it was 3% high on average, and its root-mean-square error in a change was 9%.", "g_per_cm3": 9.04}, "resistivity": {"method": "Calculated by the Kubo–Greenwood formula, in r²SCAN without spin, by our plane-wave PAW DFT code, at 500 eV on a shifted 3×3×3 mesh. The formula's delta function is broadened to a half-width of 0.1 eV at 1/e of its height. The conductivity is averaged over the axes. The structure is VASP's relaxed one, with no thermal motion, so the temperature enters only by the Fermi function. Spin–orbit coupling, localisation beyond the cell, and a real sample's impurities, voids and surfaces are left out.", "known_error": "It narrowly missed our bar on 93 measured amorphous metals with under 40% of Mn, Fe and Co. It was about 10% low on average, and the root-mean-square error of the logarithm was 26% (32% among films), against 53% for one constant. By a split made afterwards, the 71 that are based on transition metals give 21% against 28%, with 83% of clearly different pairs in the right order, where our bar is 85%. All ten that measure over 300 µΩ cm came out at 0.4 to 0.7 of that. Only one of the 93 held nitrogen, and none was a boride or phosphide of an early transition metal.", "at_300_k_microohm_cm": 133.0, "at_other_broadenings_microohm_cm": {"0.05 eV": 140.0, "0.2 eV": 133.0, "0.4 eV": 125.0}, "notes_on_the_results": {"cautions": ["Among the checked alloys that were calculated at 100 to 200 µΩ cm, one constant did as well as this method (22%), so a small difference from another such alloy may not be real."]}}, "density_of_states": {"method": "Our sums over the same levels, in r²SCAN without spin, by our plane-wave PAW DFT code, each broadened by exp(−x²/s²) with s = 0.15 eV, and counting both spins.", "known_error": "It wasn't checked against measurements. A measured Sommerfeld coefficient is larger than the bare one, by the electrons' coupling to vibrations and spins.", "at_the_fermi_level_per_ev_and_atom": 0.55}, "run_times": ["r²SCAN ground state and Kubo–Greenwood sums in our DFT code (100 atoms): 155 s on 16 vCPUs (AMD EPYC)."]}